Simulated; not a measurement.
{"material": "amorphous AlPO₄ on GaN", "family": "amorphous insulators on GaN and silicon carbide", "design": {"channel": "GaN", "host": "Al", "guest": "P", "share": 0.5, "nitrogen": 0}, "what": "one periodic stack of amorphous AlPO₄ and GaN(0001), with two interfaces", "formula": "Al20Ga120H18N120O89P20", "method": "Quenched from the melt with the learned potential PET-MAD, and partly relaxed in r²SCAN with the channel's inner planes held. The barriers use this stack's line-up, HSE06 edges for the channel, and dielectric-dependent PBE0 edges for the vibrating glass. The channel is two mirrored halves, whose backs are capped with hydrogen and face each other across a gap.", "check_against_measurements": {"summary": "Barriers for holes were compared with 18 photoemission values from three groups, mostly of simple oxides on GaN. A change of insulator within one group's values was 0.63 eV off, against 1.03 eV for predicting no change, but among the metal oxides alone it was hardly better than predicting no change. Barriers for electrons failed the same check (1.6 eV off, no better than no change), and oxynitrides, the interface's own dipole and the other properties are unchecked.", "properties": {"barrier for holes": {"bar": "missed, with an error in a change of 0.63 eV, where 0.5 was allowed and predicting no change gives 1.03", "least_change_taken_as_resolved": "0.65 eV"}}, "failed": {"barrier for electrons": "an error in a change of 1.63 eV, against a bar of 0.50 and 1.60 for predicting no change"}}, "known_limit": "Against 12 measured cases on GaN and SiC, ten of this method's conduction edges were within about 0.8 eV, as often high as low. MgO's was about 3 eV too low, and that of an oxide of Al and Ti 1.5 eV too high. So a change in the barrier for electrons between insulators was no better than predicting none.", "caveats": ["By our own rule, a cell is partly crystallised if its cations' strongest Bragg peak is over half a perfect crystal's. Glassy ones have 0.15 to 0.4 of it, and some lie between.", "The hybrid's gaps of these glasses can miss those of real films by about 2 eV either way. Silica's is 9.9 eV against a measured 8.9 (Afanas'ev and Stesmans, 2000), and MgO's barriers on GaN are 2.3 eV for holes and 0.1 for electrons, against a measured 1.2 and 2.8 (Supardan and colleagues, 2019)."], "against_photoemission": "This very pair wasn't compared. In the check's Al₂O₃ on GaN, the insulator's conduction edge over the channel's valence edge is 0.13 eV above the median of 3 series of measurements (whose values span 0.8 eV), and the barrier for holes is within 0.1 eV of the median of 2 series of measurements (whose values span 0.8 eV). In the check's Al₀.₆₄Ti₀.₃₆O₁.₆₈ on GaN, the insulator's conduction edge over the channel's valence edge is 1.55 eV above one group's measured value, and the barrier for holes is 0.66 eV above one group's measured value. This design may miss by another amount.", "quench_ps": 13.8, "partly_crystallised": false, "strongest_bragg_peak_of_the_cations": 0.252, "barriers_ev": {"electrons": 4.771, "holes": 1.14}, "r2scan_gap_at_one_k_point_ev": 0.797, "largest_force_left_ev_angstrom": 0.03, "structure_from_learned_potential": {"lattice_angstrom": [[9.567, 5.524, 0.0], [-9.567, 5.524, 0.0], [0.0, 0.0, 47.31]], "sites_fractional": [["Ga", 0.9961, 0.5052, 0.5937], ["Ga", 0.1618, 0.8358, 0.5924], ["Ga", 0.9962, 0.0108, 0.5941], ["Ga", 0.1649, 0.34, 0.5919], ["Ga", 0.3266, 0.666, 0.593], ["Ga", 0.3283, 0.1687, 0.5905], ["Ga", 0.4906, 0.5018, 0.5924], ["Ga", 0.6595, 0.8338, 0.5908], ["Ga", 0.4871, 0.0018, 0.594], ["Ga", 0.6585, 0.3352, 0.5932], ["Ga", 0.8253, 0.6664, 0.5913], ["Ga", 0.8266, 0.1694, 0.5917], ["N", 0.1633, 0.6706, 0.5793], ["N", 0.3263, 0.001, 0.5774], ["N", 0.1606, 0.1704, 0.5793], ["N", 0.3285, 0.5036, 0.5774], ["N", 0.4934, 0.8371, 0.5805], ["N", 0.495, 0.3373, 0.5791], ["N", 0.6589, 0.6673, 0.5788], ["N", 0.8281, 0.0021, 0.5796], ["N", 0.6583, 0.1671, 0.5806], ["N", 0.8257, 0.4997, 0.5794], ["N", 0.9926, 0.8389, 0.5814], ["N", 0.9944, 0.336, 0.58], ["Ga", 0.1666, 0.6672, 0.5383], ["Ga", 0.3328, 0.9997, 0.5373], ["Ga", 0.1658, 0.1671, 0.5379], ["Ga", 0.333, 0.5006, 0.5373], ["Ga", 0.4982, 0.8337, 0.5385], ["Ga", 0.4997, 0.3342, 0.5379], ["Ga", 0.6651, 0.6661, 0.5377], ["Ga", 0.8333, 0.0003, 0.5379], ["Ga", 0.6648, 0.1664, 0.5385], ["Ga", 0.8325, 0.4994, 0.5382], ["Ga", 0.9996, 0.8346, 0.5386], ["Ga", 0.9998, 0.3343, 0.5383], ["N", 0.0, 0.5, 0.5246], ["N", 0.1667, 0.8333, 0.5246], ["N", 0.0, 0.0, 0.5246], ["N", 0.1667, 0.3333, 0.5246], ["N", 0.3333, 0.6667, 0.5246], ["N", 0.3333, 0.1667, 0.5246], ["N", 0.5, 0.5, 0.5246], ["N", 0.6667, 0.8333, 0.5246], ["N", 0.5, 0.0, 0.5246], ["N", 0.6667, 0.3333, 0.5246], ["N", 0.8333, 0.6667, 0.5246], ["N", 0.8333, 0.1667, 0.5246], ["Ga", 0.0, 0.5, 0.4833], ["Ga", 0.1667, 0.8333, 0.4833], ["Ga", 0.0, 0.0, 0.4833], ["Ga", 0.1667, 0.3333, 0.4833], ["Ga", 0.3333, 0.6667, 0.4833], ["Ga", 0.3333, 0.1667, 0.4833], ["Ga", 0.5, 0.5, 0.4833], ["Ga", 0.6667, 0.8333, 0.4833], ["Ga", 0.5, 0.0, 0.4833], ["Ga", 0.6667, 0.3333, 0.4833], ["Ga", 0.8333, 0.6667, 0.4833], ["Ga", 0.8333, 0.1667, 0.4833], ["N", 0.1667, 0.6667, 0.4697], ["N", 0.3333, 1.0, 0.4697], ["N", 0.1667, 0.1667, 0.4697], ["N", 0.3333, 0.5, 0.4697], ["N", 0.5, 0.8333, 0.4697], ["N", 0.5, 0.3333, 0.4697], ["N", 0.6667, 0.6667, 0.4697], ["N", 0.8333, 1.0, 0.4697], ["N", 0.6667, 0.1667, 0.4697], ["N", 0.8333, 0.5, 0.4697], ["N", 0.0, 0.8333, 0.4697], ["N", 1.0, 0.3333, 0.4697], ["Ga", 0.1667, 0.6667, 0.4284], ["Ga", 0.3333, 1.0, 0.4284], ["Ga", 0.1667, 0.1667, 0.4284], ["Ga", 0.3333, 0.5, 0.4284], ["Ga", 0.5, 0.8333, 0.4284], ["Ga", 0.5, 0.3333, 0.4284], ["Ga", 0.6667, 0.6667, 0.4284], ["Ga", 0.8333, 1.0, 0.4284], ["Ga", 0.6667, 0.1667, 0.4284], ["Ga", 0.8333, 0.5, 0.4284], ["Ga", 0.0, 0.8333, 0.4284], ["Ga", 1.0, 0.3333, 0.4284], ["N", 0.0, 0.5, 0.4148], ["N", 0.1667, 0.8333, 0.4148], ["N", 0.0, 0.0, 0.4148], ["N", 0.1667, 0.3333, 0.4148], ["N", 0.3333, 0.6667, 0.4148], ["N", 0.3333, 0.1667, 0.4148], ["N", 0.5, 0.5, 0.4148], ["N", 0.6667, 0.8333, 0.4148], ["N", 0.5, 0.0, 0.4148], ["N", 0.6667, 0.3333, 0.4148], ["N", 0.8333, 0.6667, 0.4148], ["N", 0.8333, 0.1667, 0.4148], ["Ga", 0.0, 0.5, 0.3735], ["Ga", 0.1667, 0.8333, 0.3735], ["Ga", 0.0, 0.0, 0.3735], ["Ga", 0.1667, 0.3333, 0.3735], ["Ga", 0.3333, 0.6667, 0.3735], ["Ga", 0.3333, 0.1667, 0.3735], ["Ga", 0.5, 0.5, 0.3735], ["Ga", 0.6667, 0.8333, 0.3735], ["Ga", 0.5, 0.0, 0.3735], ["Ga", 0.6667, 0.3333, 0.3735], ["Ga", 0.8333, 0.6667, 0.3735], ["Ga", 0.8333, 0.1667, 0.3735], ["N", 0.1667, 0.6667, 0.3599], ["N", 0.3333, 1.0, 0.3599], ["N", 0.1667, 0.1667, 0.3599], ["N", 0.3333, 0.5, 0.3599], ["N", 0.5, 0.8333, 0.3599], ["N", 0.5, 0.3333, 0.3599], ["N", 0.6667, 0.6667, 0.3599], ["N", 0.8333, 1.0, 0.3599], ["N", 0.6667, 0.1667, 0.3599], ["N", 0.8333, 0.5, 0.3599], ["N", 0.0, 0.8333, 0.3599], ["N", 1.0, 0.3333, 0.3599], ["H", 0.3333, 1.0, 0.3384], ["H", 0.1667, 0.1667, 0.3384], ["H", 0.3333, 0.5, 0.3384], ["H", 0.5, 0.8333, 0.3384], ["H", 0.6667, 0.6667, 0.3384], ["H", 0.6667, 0.1667, 0.3384], ["H", 0.8333, 0.5, 0.3384], ["H", 0.0, 0.8333, 0.3384], ["H", 1.0, 0.3333, 0.3384], ["Ga", 0.9993, 0.4852, 0.0009], ["Ga", 0.1686, 0.8221, 0.9965], ["Ga", 0.0016, 0.9989, 0.0008], ["Ga", 0.1807, 0.3285, 0.0013], ["Ga", 0.3393, 0.6622, 0.9979], ["Ga", 0.3339, 0.1662, 0.999], ["Ga", 0.5061, 0.4966, 0.0006], ["Ga", 0.6737, 0.8283, 0.0046], ["Ga", 0.5039, 0.0015, 0.9998], ["Ga", 0.6677, 0.332, 0.0011], ["Ga", 0.8363, 0.6647, 0.9997], ["Ga", 0.8356, 0.1607, 0.0018], ["N", 0.1685, 0.6562, 0.0118], ["N", 0.3316, 0.9923, 0.0119], ["N", 0.1687, 0.1566, 0.0154], ["N", 0.3417, 0.5024, 0.0138], ["N", 0.5027, 0.8327, 0.0123], ["N", 0.5001, 0.3286, 0.0141], ["N", 0.6727, 0.6613, 0.0159], ["N", 0.8362, 0.9985, 0.0155], ["N", 0.6717, 0.1666, 0.0137], ["N", 0.8369, 0.496, 0.0132], ["N", 0.0057, 0.8308, 0.0116], ["N", 0.0073, 0.3237, 0.0139], ["Ga", 0.1675, 0.6659, 0.054], ["Ga", 0.3321, 0.9987, 0.0538], ["Ga", 0.1672, 0.1651, 0.0556], ["Ga", 0.3348, 0.5011, 0.0548], ["Ga", 0.4993, 0.8331, 0.0546], ["Ga", 0.4992, 0.3325, 0.0551], ["Ga", 0.6675, 0.665, 0.056], ["Ga", 0.8345, 0.0005, 0.0561], ["Ga", 0.6671, 0.1666, 0.0552], ["Ga", 0.8336, 0.4998, 0.0548], ["Ga", 0.0014, 0.8331, 0.0539], ["Ga", 0.0015, 0.3321, 0.0552], ["N", 0.0, 0.5, 0.0684], ["N", 0.1667, 0.8333, 0.0684], ["N", 0.0, 0.0, 0.0684], ["N", 0.1667, 0.3333, 0.0684], ["N", 0.3333, 0.6667, 0.0684], ["N", 0.3333, 0.1667, 0.0684], ["N", 0.5, 0.5, 0.0684], ["N", 0.6667, 0.8333, 0.0684], ["N", 0.5, 0.0, 0.0684], ["N", 0.6667, 0.3333, 0.0684], ["N", 0.8333, 0.6667, 0.0684], ["N", 0.8333, 0.1667, 0.0684], ["Ga", 0.0, 0.5, 0.1098], ["Ga", 0.1667, 0.8333, 0.1098], ["Ga", 0.0, 0.0, 0.1098], ["Ga", 0.1667, 0.3333, 0.1098], ["Ga", 0.3333, 0.6667, 0.1098], ["Ga", 0.3333, 0.1667, 0.1098], ["Ga", 0.5, 0.5, 0.1098], ["Ga", 0.6667, 0.8333, 0.1098], ["Ga", 0.5, 0.0, 0.1098], ["Ga", 0.6667, 0.3333, 0.1098], ["Ga", 0.8333, 0.6667, 0.1098], ["Ga", 0.8333, 0.1667, 0.1098], ["N", 0.1667, 0.6667, 0.1233], ["N", 0.3333, 1.0, 0.1233], ["N", 0.1667, 0.1667, 0.1233], ["N", 0.3333, 0.5, 0.1233], ["N", 0.5, 0.8333, 0.1233], ["N", 0.5, 0.3333, 0.1233], ["N", 0.6667, 0.6667, 0.1233], ["N", 0.8333, 1.0, 0.1233], ["N", 0.6667, 0.1667, 0.1233], ["N", 0.8333, 0.5, 0.1233], ["N", 0.0, 0.8333, 0.1233], ["N", 1.0, 0.3333, 0.1233], ["Ga", 0.1667, 0.6667, 0.1647], ["Ga", 0.3333, 1.0, 0.1647], ["Ga", 0.1667, 0.1667, 0.1647], ["Ga", 0.3333, 0.5, 0.1647], ["Ga", 0.5, 0.8333, 0.1647], ["Ga", 0.5, 0.3333, 0.1647], ["Ga", 0.6667, 0.6667, 0.1647], ["Ga", 0.8333, 1.0, 0.1647], ["Ga", 0.6667, 0.1667, 0.1647], ["Ga", 0.8333, 0.5, 0.1647], ["Ga", 0.0, 0.8333, 0.1647], ["Ga", 1.0, 0.3333, 0.1647], ["N", 0.0, 0.5, 0.1782], ["N", 0.1667, 0.8333, 0.1782], ["N", 0.0, 0.0, 0.1782], ["N", 0.1667, 0.3333, 0.1782], ["N", 0.3333, 0.6667, 0.1782], ["N", 0.3333, 0.1667, 0.1782], ["N", 0.5, 0.5, 0.1782], ["N", 0.6667, 0.8333, 0.1782], ["N", 0.5, 0.0, 0.1782], ["N", 0.6667, 0.3333, 0.1782], ["N", 0.8333, 0.6667, 0.1782], ["N", 0.8333, 0.1667, 0.1782], ["Ga", 0.0, 0.5, 0.2196], ["Ga", 0.1667, 0.8333, 0.2196], ["Ga", 0.0, 0.0, 0.2196], ["Ga", 0.1667, 0.3333, 0.2196], ["Ga", 0.3333, 0.6667, 0.2196], ["Ga", 0.3333, 0.1667, 0.2196], ["Ga", 0.5, 0.5, 0.2196], ["Ga", 0.6667, 0.8333, 0.2196], ["Ga", 0.5, 0.0, 0.2196], ["Ga", 0.6667, 0.3333, 0.2196], ["Ga", 0.8333, 0.6667, 0.2196], ["Ga", 0.8333, 0.1667, 0.2196], ["N", 0.1667, 0.6667, 0.2331], ["N", 0.3333, 1.0, 0.2331], ["N", 0.1667, 0.1667, 0.2331], ["N", 0.3333, 0.5, 0.2331], ["N", 0.5, 0.8333, 0.2331], ["N", 0.5, 0.3333, 0.2331], ["N", 0.6667, 0.6667, 0.2331], ["N", 0.8333, 1.0, 0.2331], ["N", 0.6667, 0.1667, 0.2331], ["N", 0.8333, 0.5, 0.2331], ["N", 0.0, 0.8333, 0.2331], ["N", 1.0, 0.3333, 0.2331], ["H", 0.3333, 1.0, 0.2547], ["H", 0.1667, 0.1667, 0.2547], ["H", 0.3333, 0.5, 0.2547], ["H", 0.5, 0.8333, 0.2547], ["H", 0.6667, 0.6667, 0.2547], ["H", 0.6667, 0.1667, 0.2547], ["H", 0.8333, 0.5, 0.2547], ["H", 0.0, 0.8333, 0.2547], ["H", 1.0, 0.3333, 0.2547], ["O", 0.3969, 0.86, 0.8354], ["O", 0.4389, 0.0018, 0.6321], ["Al", 0.4838, 0.7851, 0.7128], ["O", 0.7321, 0.3412, 0.875], ["Al", 0.8125, 0.9661, 0.9441], ["Al", 0.1115, 0.9689, 0.8384], ["O", 0.2837, 0.5723, 0.8465], ["O", 0.1816, 0.3489, 0.8044], ["O", 0.7914, 0.8897, 0.7658], ["O", 0.9898, 0.0727, 0.6338], ["P", 0.8152, 0.7868, 0.7438], ["P", 0.0297, 0.9664, 0.9042], ["O", 0.3192, 0.4943, 0.6743], ["Al", 0.5507, 0.6915, 0.9474], ["P", 0.9001, 0.1154, 0.6506], ["O", 0.7077, 0.8214, 0.9669], ["P", 0.4166, 0.0081, 0.8353], ["O", 0.9533, 0.4071, 0.9637], ["O", 0.1799, 0.8008, 0.7532], ["Al", 0.9876, 0.6832, 0.9346], ["O", 0.626, 0.3884, 0.8201], ["O", 0.327, 0.6338, 0.6314], ["P", 0.7677, 0.6331, 0.6611], ["O", 0.6768, 0.6472, 0.7444], ["O", 0.5567, 0.5391, 0.9637], ["P", 0.5105, 0.357, 0.7989], ["O", 0.3699, 0.2949, 0.8199], ["O", 0.818, 0.1596, 0.6317], ["O", 0.8275, 0.5444, 0.9153], ["Al", 0.697, 0.5517, 0.9382], ["Al", 0.9503, 0.5243, 0.6639], ["O", 0.0509, 0.9667, 0.8727], ["O", 0.4978, 0.246, 0.7785], ["P", 0.5365, 0.8701, 0.9006], ["O", 0.3833, 0.8203, 0.9096], ["O", 0.5275, 0.052, 0.9612], ["O", 0.9299, 0.5115, 0.7441], ["Al", 0.2502, 0.7063, 0.934], ["O", 0.2091, 0.3217, 0.8557], ["O", 0.6688, 0.0174, 0.7808], ["O", 0.3132, 0.457, 0.7535], ["Al", 0.1292, 0.1861, 0.9449], ["O", 0.4549, 0.4992, 0.6308], ["P", 0.3065, 0.0083, 0.6417], ["O", 0.292, 0.0192, 0.6729], ["O", 0.0785, 0.603, 0.9171], ["O", 0.19, 0.3703, 0.6303], ["O", 0.8706, 0.5775, 0.8491], ["O", 0.8849, 0.2896, 0.719], ["O", 0.78, 0.6497, 0.6295], ["O", 0.7435, 0.2697, 0.7619], ["O", 0.8208, 0.1407, 0.9588], ["O", 0.354, 0.3008, 0.7065], ["O", 0.6151, 0.3145, 0.6317], ["P", 0.2145, 0.4614, 0.8691], ["P", 0.2198, 0.272, 0.8247], ["Al", 0.5165, 0.5938, 0.8856], ["O", 0.3101, 0.1388, 0.6285], ["O", 0.958, 0.6038, 0.7981], ["O", 0.3725, 0.1559, 0.9604], ["P", 0.318, 0.911, 0.7399], ["O", 0.7176, 0.7332, 0.6727], ["Al", 0.364, 0.1564, 0.6993], ["O", 0.325, 0.4994, 0.8927], ["O", 0.7983, 0.989, 0.6701], ["O", 0.6084, 0.6267, 0.9181], ["O", 0.2281, 0.6156, 0.7912], ["O", 0.5203, 0.485, 0.7857], ["Al", 0.0097, 0.6741, 0.7635], ["O", 0.2742, 0.9941, 0.8281], ["O", 0.62, 0.0205, 0.8905], ["P", 0.6504, 0.8936, 0.7641], ["O", 0.0071, 0.3576, 0.7663], ["O", 0.5471, 0.8198, 0.6769], ["O", 0.4556, 0.6193, 0.7194], ["O", 0.3698, 0.6705, 0.9572], ["Al", 0.323, 0.4371, 0.7128], ["O", 0.533, 0.7493, 0.7739], ["P", 0.3227, 0.4991, 0.6428], ["O", 0.0685, 0.4279, 0.8774], ["P", 0.8889, 0.3597, 0.7506], ["O", 0.458, 0.0865, 0.8637], ["O", 0.132, 0.3448, 0.714], ["O", 0.9865, 0.0365, 0.963], ["P", 0.0141, 0.3415, 0.6989], ["O", 0.6635, 0.835, 0.6302], ["O", 0.0465, 0.2799, 0.9333], ["Al", 0.501, 0.5879, 0.757], ["O", 0.9853, 0.8101, 0.8246], ["O", 0.6432, 0.4857, 0.6695], ["O", 0.307, 0.0309, 0.7263], ["O", 0.6356, 0.3192, 0.9612], ["O", 0.7885, 0.3701, 0.6702], ["O", 0.6139, 0.8677, 0.9282], ["P", 0.9203, 0.287, 0.9432], ["O", 0.8626, 0.8574, 0.7163], ["Al", 0.2657, 0.6905, 0.8242], ["P", 0.6732, 0.8402, 0.6617], ["O", 0.54, 0.7662, 0.8799], ["O", 0.9975, 0.5427, 0.6299], ["O", 0.1204, 0.6935, 0.8393], ["O", 0.1567, 0.7638, 0.9582], ["O", 0.5343, 0.0974, 0.8152], ["O", 0.2483, 0.3056, 0.968], ["O", 0.9239, 0.7664, 0.7597], ["O", 0.9003, 0.6517, 0.6743], ["O", 0.8901, 0.9631, 0.9113], ["Al", 0.5783, 0.1236, 0.7788], ["O", 0.3563, 0.833, 0.7174], ["O", 0.8491, 0.6523, 0.9609], ["O", 0.6263, 0.909, 0.7325], ["O", 0.9739, 0.2287, 0.6738], ["O", 0.0265, 0.8393, 0.9173], ["O", 0.8442, 0.2993, 0.9178], ["P", 0.9822, 0.6701, 0.8273], ["O", 0.1761, 0.8736, 0.6307], ["O", 0.5809, 0.5097, 0.8664], ["O", 0.5371, 0.2323, 0.6825], ["O", 0.0495, 0.4804, 0.6859], ["O", 0.1528, 0.1028, 0.9161], ["O", 0.1174, 0.1175, 0.824], ["Al", 0.1894, 0.4579, 0.7765], ["P", 0.5122, 0.175, 0.9497], ["Al", 0.6902, 0.4546, 0.8539], ["O", 0.4326, 0.9783, 0.7621], ["Al", 0.6017, 0.1705, 0.8863], ["O", 0.5227, 0.1849, 0.918], ["P", 0.6424, 0.3398, 0.6633], ["Al", 0.9116, 0.4568, 0.8965]]}, "structure_after_r2scan": {"lattice_angstrom": [[9.567, 5.524, 0.0], [-9.567, 5.524, 0.0], [0.0, 0.0, 47.31]], "sites_fractional": [["Ga", 0.9984, 0.5053, 0.5938], ["Ga", 0.164, 0.8356, 0.5929], ["Ga", 0.9982, 0.0102, 0.5946], ["Ga", 0.1674, 0.3398, 0.5923], ["Ga", 0.3291, 0.6654, 0.5934], ["Ga", 0.3299, 0.1681, 0.591], ["Ga", 0.4933, 0.5013, 0.5923], ["Ga", 0.6621, 0.8334, 0.5917], ["Ga", 0.4895, 0.0015, 0.5943], ["Ga", 0.6608, 0.3351, 0.5937], ["Ga", 0.8278, 0.6662, 0.5921], ["Ga", 0.8293, 0.1692, 0.5924], ["N", 0.1662, 0.671, 0.5795], ["N", 0.3286, 0.001, 0.5776], ["N", 0.1624, 0.17, 0.5795], ["N", 0.3306, 0.5033, 0.5774], ["N", 0.4961, 0.8369, 0.5808], ["N", 0.497, 0.3363, 0.5793], ["N", 0.6618, 0.6676, 0.5791], ["N", 0.83, 0.0018, 0.5798], ["N", 0.661, 0.1671, 0.5809], ["N", 0.8275, 0.4998, 0.5796], ["N", 0.9948, 0.8384, 0.5815], ["N", 0.9967, 0.3359, 0.5802], ["Ga", 0.1672, 0.6674, 0.5385], ["Ga", 0.333, 0.9997, 0.5375], ["Ga", 0.166, 0.1671, 0.5382], ["Ga", 0.3331, 0.5006, 0.5374], ["Ga", 0.4986, 0.8337, 0.5388], ["Ga", 0.4999, 0.334, 0.5382], ["Ga", 0.6656, 0.6663, 0.538], ["Ga", 0.8335, 0.0003, 0.5383], ["Ga", 0.6652, 0.1664, 0.5388], ["Ga", 0.8326, 0.4995, 0.5384], ["Ga", 0.9998, 0.8346, 0.5389], ["Ga", 0.0001, 0.3343, 0.5386], ["N", 0.0, 0.5, 0.5246], ["N", 0.1667, 0.8333, 0.5246], ["N", 0.0, 0.0, 0.5246], ["N", 0.1667, 0.3333, 0.5246], ["N", 0.3333, 0.6667, 0.5246], ["N", 0.3333, 0.1667, 0.5246], ["N", 0.5, 0.5, 0.5246], ["N", 0.6667, 0.8333, 0.5246], ["N", 0.5, 0.0, 0.5246], ["N", 0.6667, 0.3333, 0.5246], ["N", 0.8333, 0.6667, 0.5246], ["N", 0.8333, 0.1667, 0.5246], ["Ga", 0.0, 0.5, 0.4833], ["Ga", 0.1667, 0.8333, 0.4833], ["Ga", 0.0, 0.0, 0.4833], ["Ga", 0.1667, 0.3333, 0.4833], ["Ga", 0.3333, 0.6667, 0.4833], ["Ga", 0.3333, 0.1667, 0.4833], ["Ga", 0.5, 0.5, 0.4833], ["Ga", 0.6667, 0.8333, 0.4833], ["Ga", 0.5, 0.0, 0.4833], ["Ga", 0.6667, 0.3333, 0.4833], ["Ga", 0.8333, 0.6667, 0.4833], ["Ga", 0.8333, 0.1667, 0.4833], ["N", 0.1667, 0.6667, 0.4697], ["N", 0.3333, 1.0, 0.4697], ["N", 0.1667, 0.1667, 0.4697], ["N", 0.3333, 0.5, 0.4697], ["N", 0.5, 0.8333, 0.4697], ["N", 0.5, 0.3333, 0.4697], ["N", 0.6667, 0.6667, 0.4697], ["N", 0.8333, 1.0, 0.4697], ["N", 0.6667, 0.1667, 0.4697], ["N", 0.8333, 0.5, 0.4697], ["N", 0.0, 0.8333, 0.4697], ["N", 1.0, 0.3333, 0.4697], ["Ga", 0.1667, 0.6667, 0.4284], ["Ga", 0.3333, 1.0, 0.4284], ["Ga", 0.1667, 0.1667, 0.4284], ["Ga", 0.3333, 0.5, 0.4284], ["Ga", 0.5, 0.8333, 0.4284], ["Ga", 0.5, 0.3333, 0.4284], ["Ga", 0.6667, 0.6667, 0.4284], ["Ga", 0.8333, 1.0, 0.4284], ["Ga", 0.6667, 0.1667, 0.4284], ["Ga", 0.8333, 0.5, 0.4284], ["Ga", 0.0, 0.8333, 0.4284], ["Ga", 1.0, 0.3333, 0.4284], ["N", 0.0, 0.5, 0.4148], ["N", 0.1667, 0.8333, 0.4148], ["N", 0.0, 0.0, 0.4148], ["N", 0.1667, 0.3333, 0.4148], ["N", 0.3333, 0.6667, 0.4148], ["N", 0.3333, 0.1667, 0.4148], ["N", 0.5, 0.5, 0.4148], ["N", 0.6667, 0.8333, 0.4148], ["N", 0.5, 0.0, 0.4148], ["N", 0.6667, 0.3333, 0.4148], ["N", 0.8333, 0.6667, 0.4148], ["N", 0.8333, 0.1667, 0.4148], ["Ga", 0.0, 0.5, 0.3735], ["Ga", 0.1667, 0.8333, 0.3735], ["Ga", 0.0, 0.0, 0.3735], ["Ga", 0.1667, 0.3333, 0.3735], ["Ga", 0.3333, 0.6667, 0.3735], ["Ga", 0.3333, 0.1667, 0.3735], ["Ga", 0.5, 0.5, 0.3735], ["Ga", 0.6667, 0.8333, 0.3735], ["Ga", 0.5, 0.0, 0.3735], ["Ga", 0.6667, 0.3333, 0.3735], ["Ga", 0.8333, 0.6667, 0.3735], ["Ga", 0.8333, 0.1667, 0.3735], ["N", 0.1667, 0.6667, 0.3599], ["N", 0.3333, 1.0, 0.3599], ["N", 0.1667, 0.1667, 0.3599], ["N", 0.3333, 0.5, 0.3599], ["N", 0.5, 0.8333, 0.3599], ["N", 0.5, 0.3333, 0.3599], ["N", 0.6667, 0.6667, 0.3599], ["N", 0.8333, 1.0, 0.3599], ["N", 0.6667, 0.1667, 0.3599], ["N", 0.8333, 0.5, 0.3599], ["N", 0.0, 0.8333, 0.3599], ["N", 1.0, 0.3333, 0.3599], ["H", 0.3333, 1.0, 0.3384], ["H", 0.1667, 0.1667, 0.3384], ["H", 0.3333, 0.5, 0.3384], ["H", 0.5, 0.8333, 0.3384], ["H", 0.6667, 0.6667, 0.3384], ["H", 0.6667, 0.1667, 0.3384], ["H", 0.8333, 0.5, 0.3384], ["H", 0.0, 0.8333, 0.3384], ["H", 1.0, 0.3333, 0.3384], ["Ga", 0.999, 0.4897, 0.0003], ["Ga", 0.1698, 0.826, 0.9963], ["Ga", 0.0015, 0.0032, 0.0004], ["Ga", 0.1816, 0.3318, 0.0014], ["Ga", 0.3392, 0.6653, 0.9971], ["Ga", 0.3332, 0.1687, 0.9992], ["Ga", 0.5056, 0.4999, 0.9994], ["Ga", 0.6745, 0.832, 0.0041], ["Ga", 0.5032, 0.0027, 0.9999], ["Ga", 0.667, 0.3328, 0.0006], ["Ga", 0.8377, 0.668, 0.0001], ["Ga", 0.8362, 0.1647, 0.0005], ["N", 0.1687, 0.6592, 0.0117], ["N", 0.3322, 0.9947, 0.0123], ["N", 0.1686, 0.1593, 0.0156], ["N", 0.3427, 0.5063, 0.0136], ["N", 0.5026, 0.8343, 0.0123], ["N", 0.5006, 0.3325, 0.0137], ["N", 0.6729, 0.6645, 0.0155], ["N", 0.8364, 0.0029, 0.0152], ["N", 0.6721, 0.1682, 0.0135], ["N", 0.8359, 0.4976, 0.0132], ["N", 0.0071, 0.8353, 0.0117], ["N", 0.0073, 0.3274, 0.0131], ["Ga", 0.1676, 0.6662, 0.0538], ["Ga", 0.332, 0.9989, 0.0538], ["Ga", 0.1671, 0.1653, 0.0556], ["Ga", 0.3353, 0.5019, 0.0546], ["Ga", 0.4991, 0.8332, 0.0544], ["Ga", 0.4993, 0.3333, 0.0547], ["Ga", 0.6673, 0.6653, 0.0557], ["Ga", 0.8345, 0.0012, 0.0558], ["Ga", 0.6673, 0.1669, 0.0549], ["Ga", 0.8333, 0.4998, 0.0547], ["Ga", 0.0018, 0.8341, 0.0538], ["Ga", 0.0012, 0.3323, 0.0547], ["N", 0.0, 0.5, 0.0684], ["N", 0.1667, 0.8333, 0.0684], ["N", 0.0, 0.0, 0.0684], ["N", 0.1667, 0.3333, 0.0684], ["N", 0.3333, 0.6667, 0.0684], ["N", 0.3333, 0.1667, 0.0684], ["N", 0.5, 0.5, 0.0684], ["N", 0.6667, 0.8333, 0.0684], ["N", 0.5, 0.0, 0.0684], ["N", 0.6667, 0.3333, 0.0684], ["N", 0.8333, 0.6667, 0.0684], ["N", 0.8333, 0.1667, 0.0684], ["Ga", 0.0, 0.5, 0.1098], ["Ga", 0.1667, 0.8333, 0.1098], ["Ga", 0.0, 0.0, 0.1098], ["Ga", 0.1667, 0.3333, 0.1098], ["Ga", 0.3333, 0.6667, 0.1098], ["Ga", 0.3333, 0.1667, 0.1098], ["Ga", 0.5, 0.5, 0.1098], ["Ga", 0.6667, 0.8333, 0.1098], ["Ga", 0.5, 0.0, 0.1098], ["Ga", 0.6667, 0.3333, 0.1098], ["Ga", 0.8333, 0.6667, 0.1098], ["Ga", 0.8333, 0.1667, 0.1098], ["N", 0.1667, 0.6667, 0.1233], ["N", 0.3333, 1.0, 0.1233], ["N", 0.1667, 0.1667, 0.1233], ["N", 0.3333, 0.5, 0.1233], ["N", 0.5, 0.8333, 0.1233], ["N", 0.5, 0.3333, 0.1233], ["N", 0.6667, 0.6667, 0.1233], ["N", 0.8333, 1.0, 0.1233], ["N", 0.6667, 0.1667, 0.1233], ["N", 0.8333, 0.5, 0.1233], ["N", 0.0, 0.8333, 0.1233], ["N", 1.0, 0.3333, 0.1233], ["Ga", 0.1667, 0.6667, 0.1647], ["Ga", 0.3333, 1.0, 0.1647], ["Ga", 0.1667, 0.1667, 0.1647], ["Ga", 0.3333, 0.5, 0.1647], ["Ga", 0.5, 0.8333, 0.1647], ["Ga", 0.5, 0.3333, 0.1647], ["Ga", 0.6667, 0.6667, 0.1647], ["Ga", 0.8333, 1.0, 0.1647], ["Ga", 0.6667, 0.1667, 0.1647], ["Ga", 0.8333, 0.5, 0.1647], ["Ga", 0.0, 0.8333, 0.1647], ["Ga", 1.0, 0.3333, 0.1647], ["N", 0.0, 0.5, 0.1782], ["N", 0.1667, 0.8333, 0.1782], ["N", 0.0, 0.0, 0.1782], ["N", 0.1667, 0.3333, 0.1782], ["N", 0.3333, 0.6667, 0.1782], ["N", 0.3333, 0.1667, 0.1782], ["N", 0.5, 0.5, 0.1782], ["N", 0.6667, 0.8333, 0.1782], ["N", 0.5, 0.0, 0.1782], ["N", 0.6667, 0.3333, 0.1782], ["N", 0.8333, 0.6667, 0.1782], ["N", 0.8333, 0.1667, 0.1782], ["Ga", 0.0, 0.5, 0.2196], ["Ga", 0.1667, 0.8333, 0.2196], ["Ga", 0.0, 0.0, 0.2196], ["Ga", 0.1667, 0.3333, 0.2196], ["Ga", 0.3333, 0.6667, 0.2196], ["Ga", 0.3333, 0.1667, 0.2196], ["Ga", 0.5, 0.5, 0.2196], ["Ga", 0.6667, 0.8333, 0.2196], ["Ga", 0.5, 0.0, 0.2196], ["Ga", 0.6667, 0.3333, 0.2196], ["Ga", 0.8333, 0.6667, 0.2196], ["Ga", 0.8333, 0.1667, 0.2196], ["N", 0.1667, 0.6667, 0.2331], ["N", 0.3333, 1.0, 0.2331], ["N", 0.1667, 0.1667, 0.2331], ["N", 0.3333, 0.5, 0.2331], ["N", 0.5, 0.8333, 0.2331], ["N", 0.5, 0.3333, 0.2331], ["N", 0.6667, 0.6667, 0.2331], ["N", 0.8333, 1.0, 0.2331], ["N", 0.6667, 0.1667, 0.2331], ["N", 0.8333, 0.5, 0.2331], ["N", 0.0, 0.8333, 0.2331], ["N", 1.0, 0.3333, 0.2331], ["H", 0.3333, 1.0, 0.2547], ["H", 0.1667, 0.1667, 0.2547], ["H", 0.3333, 0.5, 0.2547], ["H", 0.5, 0.8333, 0.2547], ["H", 0.6667, 0.6667, 0.2547], ["H", 0.6667, 0.1667, 0.2547], ["H", 0.8333, 0.5, 0.2547], ["H", 0.0, 0.8333, 0.2547], ["H", 1.0, 0.3333, 0.2547], ["O", 0.4148, 0.859, 0.8347], ["O", 0.4435, 0.0023, 0.6324], ["Al", 0.4968, 0.7833, 0.7141], ["O", 0.7084, 0.3411, 0.8768], ["Al", 0.8133, 0.9791, 0.9432], ["Al", 0.121, 0.9623, 0.8401], ["O", 0.3365, 0.5749, 0.8449], ["O", 0.2065, 0.3456, 0.8047], ["O", 0.8102, 0.8898, 0.7661], ["O", 0.9955, 0.0716, 0.6342], ["P", 0.8396, 0.7834, 0.7462], ["P", 0.0356, 0.9798, 0.9049], ["O", 0.3305, 0.4942, 0.6743], ["Al", 0.5534, 0.7054, 0.9462], ["P", 0.9088, 0.117, 0.6513], ["O", 0.7096, 0.8334, 0.9663], ["P", 0.4191, 0.9999, 0.8338], ["O", 0.9465, 0.4214, 0.963], ["O", 0.1929, 0.8031, 0.7557], ["Al", 0.992, 0.6931, 0.9346], ["O", 0.6455, 0.3914, 0.819], ["O", 0.3335, 0.6336, 0.6316], ["P", 0.7771, 0.6359, 0.6619], ["O", 0.6967, 0.6499, 0.7438], ["O", 0.5594, 0.5509, 0.9626], ["P", 0.5344, 0.355, 0.7961], ["O", 0.3865, 0.269, 0.8133], ["O", 0.8268, 0.1616, 0.6324], ["O", 0.825, 0.5596, 0.9158], ["Al", 0.7046, 0.5763, 0.9384], ["Al", 0.9593, 0.5266, 0.6642], ["O", 0.0635, 0.9772, 0.8738], ["O", 0.5377, 0.2548, 0.775], ["P", 0.5429, 0.883, 0.8999], ["O", 0.3874, 0.8248, 0.9083], ["O", 0.5195, 0.045, 0.9612], ["O", 0.9514, 0.5115, 0.7479], ["Al", 0.2505, 0.7137, 0.9323], ["O", 0.2806, 0.3279, 0.8536], ["O", 0.6837, 0.0121, 0.7818], ["O", 0.3321, 0.4579, 0.7536], ["Al", 0.1324, 0.2005, 0.9452], ["O", 0.4617, 0.4991, 0.6305], ["P", 0.3114, 0.0089, 0.6421], ["O", 0.2981, 0.0191, 0.6734], ["O", 0.0794, 0.615, 0.9153], ["O", 0.1965, 0.3702, 0.6306], ["O", 0.8975, 0.5495, 0.8555], ["O", 0.903, 0.2965, 0.7195], ["O", 0.7865, 0.6539, 0.6303], ["O", 0.7688, 0.2635, 0.7635], ["O", 0.823, 0.1565, 0.9571], ["O", 0.3646, 0.2983, 0.707], ["O", 0.6232, 0.3182, 0.6321], ["P", 0.2663, 0.4587, 0.8672], ["P", 0.249, 0.2646, 0.8231], ["Al", 0.5546, 0.6247, 0.8832], ["O", 0.3152, 0.1396, 0.629], ["O", 0.9781, 0.5964, 0.8034], ["O", 0.3658, 0.1502, 0.961], ["P", 0.3308, 0.9075, 0.7414], ["O", 0.7305, 0.7384, 0.674], ["Al", 0.374, 0.1536, 0.7003], ["O", 0.3744, 0.5044, 0.8914], ["O", 0.8063, 0.9913, 0.6709], ["O", 0.6292, 0.6554, 0.9176], ["O", 0.2415, 0.6115, 0.7921], ["O", 0.5394, 0.4832, 0.7844], ["Al", 0.0286, 0.6708, 0.7683], ["O", 0.272, 0.9709, 0.8257], ["O", 0.6216, 0.0342, 0.8904], ["P", 0.6684, 0.8915, 0.7644], ["O", 0.0308, 0.3527, 0.7665], ["O", 0.5552, 0.8203, 0.6777], ["O", 0.4736, 0.6185, 0.719], ["O", 0.3716, 0.6786, 0.9565], ["Al", 0.338, 0.4368, 0.7134], ["O", 0.5505, 0.7467, 0.7738], ["P", 0.3303, 0.499, 0.643], ["O", 0.1206, 0.4119, 0.8748], ["P", 0.912, 0.3587, 0.7522], ["O", 0.445, 0.0773, 0.8624], ["O", 0.1484, 0.3513, 0.7138], ["O", 0.9869, 0.0515, 0.9632], ["P", 0.0297, 0.3465, 0.6989], ["O", 0.6718, 0.8356, 0.6311], ["O", 0.058, 0.3042, 0.9358], ["Al", 0.5206, 0.5874, 0.7564], ["O", 0.9973, 0.787, 0.834], ["O", 0.6524, 0.4881, 0.6703], ["O", 0.3222, 0.0268, 0.7269], ["O", 0.6296, 0.3106, 0.9614], ["O", 0.7976, 0.3722, 0.6704], ["O", 0.6188, 0.8835, 0.9279], ["P", 0.9252, 0.306, 0.9421], ["O", 0.9059, 0.8533, 0.7196], ["Al", 0.2925, 0.6831, 0.8252], ["P", 0.6817, 0.8418, 0.6626], ["O", 0.5579, 0.7874, 0.8789], ["O", 0.0018, 0.5449, 0.6299], ["O", 0.1479, 0.6771, 0.8438], ["O", 0.1594, 0.7687, 0.9581], ["O", 0.5384, 0.0972, 0.8148], ["O", 0.2554, 0.3114, 0.9688], ["O", 0.9304, 0.7525, 0.7663], ["O", 0.9099, 0.6535, 0.6747], ["O", 0.896, 0.9788, 0.9109], ["Al", 0.5976, 0.1207, 0.7789], ["O", 0.3646, 0.8238, 0.7194], ["O", 0.8546, 0.6627, 0.9616], ["O", 0.6439, 0.9087, 0.7327], ["O", 0.9853, 0.2297, 0.6743], ["O", 0.0288, 0.8539, 0.9195], ["O", 0.8592, 0.32, 0.9153], ["P", 0.0097, 0.6554, 0.8333], ["O", 0.1811, 0.8743, 0.631], ["O", 0.6327, 0.5599, 0.8625], ["O", 0.5462, 0.2321, 0.6826], ["O", 0.0617, 0.4827, 0.6851], ["O", 0.1572, 0.117, 0.9168], ["O", 0.1361, 0.113, 0.8245], ["Al", 0.2108, 0.456, 0.7775], ["P", 0.5048, 0.169, 0.95], ["Al", 0.7021, 0.4618, 0.8523], ["O", 0.4492, 0.9759, 0.7627], ["Al", 0.5825, 0.1688, 0.8858], ["O", 0.5079, 0.1763, 0.9183], ["P", 0.6512, 0.3421, 0.6638], ["Al", 0.8869, 0.4699, 0.8945]]}, "definitions": "The barrier for holes is the channel's valence edge less the insulator's, and that for electrons is the insulator's conduction edge less the channel's. By our own rule, the glass's valence edge passes over one filled level for every 20 anions, which in oxides usually puts it 0.2 to 0.7 eV under the highest, and with nitrogen can put it further. Its conduction edge passes over up to as many empty levels that are spread over fewer than ten atoms.", "run_times": ["r²SCAN and HSE06 on the channel's crystal (4 atoms): 11 s on 16 vCPUs (Intel Xeon).", "melt, quench and vibrations of the glass with PET-MAD, 6 runs (114 atoms): 1,860 to 2,666 s each on 4 vCPUs (AMD EPYC, Intel Xeon).", "r²SCAN relaxation of the glass in the DFT code, 6 runs (114 atoms): 264 to 468 s each on 16 vCPUs (AMD EPYC, Intel Xeon).", "levels of the glass in the DFT code, once with HSE06 and twice with dielectric-dependent PBE0, 6 runs (114 atoms): 201 to 422 s each on 16 vCPUs (AMD EPYC).", "melt and quench of the insulator on the channel with PET-MAD, 10 runs (297 atoms): 1,258 to 1,915 s each on 16 vCPUs (AMD EPYC).", "r²SCAN relaxation of the stack in the DFT code, 10 runs (387 atoms): 338 to 1,121 s each on 16 vCPUs (AMD EPYC, Intel Xeon)."]}